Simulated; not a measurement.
{"formula": "HfPt9Al2", "space_group": "P4/mmm", "property": "Bader charges", "method": {"name": "r²SCAN, with Bader's analysis of the density", "program": "our DFT code", "known_error": "In our tests on over 100 crystals, our DFT code's and VASP's mean charges of an element differed by 0.01 e in the median, and by about 0.3 e at most, in perchlorates, where our DFT code's match a calculation with all the electrons."}, "notes": ["Sites are numbered by element in the order of the structure's list, and are given only where an element's atoms differ by 0.05 e or more.", "A Bader charge is not an oxidation state: in a salt it's usually smaller, and in an alloy it also counts how the atoms share the space.", "Our own script averages the atoms' charges, and gives any maximum of the density on a bond between two like atoms of a non-metal or metalloid to those atoms.", "Electrons between the atoms, as in an electride, count as an atom's unless the density has a maximum there.", "The values leave out spin–orbit coupling."], "values": {"mean_charges_e": {"Hf": 1.99, "Pt": -0.69, "Al": 2.13}, "charges_of_unlike_sites_e": {"Pt1": -0.66, "Pt2": -0.78, "Pt3": -0.69, "Pt4": -0.66}, "mean_basin_volumes_Å3": {"Hf": 11.1, "Pt": 17.8, "Al": 5.4}}, "structure": {"cell": {"a": 3.938, "c": 11.747}, "sites": [["Hf", "1a", 0, 0, 0], ["Pt", "1c", 0.5, 0.5, 0], ["Pt", "2e", 0, 0.5, 0.5], ["Pt", "2h", 0.5, 0.5, 0.3362], ["Pt", "4i", 0, 0.5, 0.1718], ["Al", "2g", 0, 0, 0.3397]], "relaxed_in": "r²SCAN", "starting_structure": "a calculated one from the Alexandria database"}, "ground_state": {"method": "r²SCAN", "program": "our DFT code", "energy_above_hull_meV_per_atom": 3, "magnetic_order": "none"}, "run_times": {"this_property": ["Our DFT code, r²SCAN single point with Bader charges (12 atoms, 486 k-points): 33 s on 4 vCPUs (AMD EPYC)."]}}